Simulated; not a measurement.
{"formula": "Pr2O2Se", "space_group": "P-3m1", "property": "electronic permittivity and Born charges", "method": {"name": "HSE06 perturbation theory, with the ions held, on the structure from r²SCAN", "program": "our DFT code", "known_error": "In our tests of HSE06 on 19 crystals without moments, the electronic permittivity was typically 2% from the measured one, and at worst 35% too low, but no tested crystal had 4f in the core."}, "notes": ["The indices and the reflectance, at normal incidence, hold well below the gap and above the vibrations, and the polarisability is by Clausius and Mossotti's relation. A single permittivity is a mean over directions, and the single index and the reflectance follow from the mean electronic permittivity. The principal indices are listed lowest first, and the birefringence is their spread.", "Tensors have x along a and y in the plane of a and b, and a Born tensor is that of the atom at its site's listed position, with a row for each direction of the field.", "The structure's stability wasn't tested in HSE06.", "The remaining notes are on the crystal's structure and ground state.", "Pr is calculated as trivalent, with its 4f electrons held in the core, so their moment and levels are left out. Its PAW file is pslibrary's, regenerated with an added f projector that was set by agreement with VASP.", "Pr's filled 4f level can really lie above the anions' bands, and narrow the gap greatly.", "The gap in r²SCAN is usually too narrow, unless a real 4f level lies inside it."], "caution": "The crystal's structure or ground state is in some doubt; see the notes after the results.", "structure": {"cell": {"a": 4.047, "c": 7.104}, "sites": [["Pr", "2d", "1/3", "2/3", 0.288], ["O", "2d", "1/3", "2/3", 0.6256], ["Se", "1a", 0, 0, 0]], "relaxed_in": "r²SCAN", "starting_structure": "a measured one from the Crystallography Open Database"}, "values": {"electronic_permittivity": 4.97, "refractive_index": 2.23, "principal_refractive_indices": [2.225, 2.225, 2.237], "birefringence": 0.012, "reflectance_below_the_gap": 0.145, "electronic_polarisability_Å3_per_formula_unit": 13.7, "electronic_permittivity_tensor": [[4.95, 0, 0], [0, 4.95, 0], [0, 0, 5.0]], "born_charges_e": [{"site": "Pr", "mean": 3.93, "tensor": [[3.82, 0, 0], [0, 3.82, 0], [0, 0, 4.16]]}, {"site": "O", "mean": -2.81, "tensor": [[-2.74, 0, 0], [0, -2.74, 0], [0, 0, -2.97]]}, {"site": "Se", "mean": -2.24, "tensor": [[-2.16, 0, 0], [0, -2.16, 0], [0, 0, -2.39]]}]}, "ground_state": {"method": "r²SCAN", "program": "our DFT code", "energy_above_hull_meV_per_atom": 0, "magnetic_order_without_4f_moments": "none"}, "notes_on_the_results": {"notes": ["The field's first k-mesh was too coarse, so HSE06's response is from a finer one.", "The remaining notes are on the crystal's structure and ground state.", "Learned potentials relaxed some other structures of this formula and put them higher, and DFT didn't calculate them, so one may still be lower."]}, "run_times": {"this_property": ["Our DFT code, HSE06 single point (5 atoms, 36 k-points): 13 s on 16 vCPUs (Intel Xeon).", "Our DFT code, HSE06 DFPT permittivity and Born charges with their ground state, 2 runs (5 atoms): 48 s (36 k-points) and 5.9 min (144 k-points, 144-point k-mesh for the field's response in a reduced basis, 600-point k-mesh for the sum of the electric susceptibility, 18-point k-mesh for the exact exchange in that response) on 16 vCPUs.", "Together these used 1.9 vCPU-hours."]}}